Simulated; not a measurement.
{"formula": "HfV2", "space_group": "Fd-3m", "property": "the elastic constants, and the bulk, shear and Young's moduli", "method": {"name": "small strains, starting from the crystal as relaxed in PBE+D3", "program": "our DFT code", "run_in": "PBE+D3", "as_run": ["Our DFT code strained the relaxed crystal, in PBE+D3."], "in_general": "The cell is strained slightly along each independent direction, its atoms are relaxed, and the elastic constants are read from the stresses, in the ground state's own method and magnetic order. The moduli are Hill's means for a dense polycrystal at 0 K. They say how a perfect crystal gives at first, and nothing of when it yields or breaks. Our DFT code, VASP or ABINIT gives the forces and stresses, and our own scripts fit the constants to them. Outside our DFT code they also relax the atoms, and they correct VASP's stress for its cutoff."}, "notes": ["Our DFT code strained the relaxed crystal, in PBE+D3."], "values": {"bulk_modulus_in_GPa": 155, "shear_modulus_in_GPa": 4, "Young's_modulus_in_GPa": 13}, "structure": {"origin_choice": 2, "cell": {"a": 7.218}, "sites": [["Hf", "8a", 0.125, 0.125, 0.125], ["V", "16d", 0.5, 0.5, 0.5]], "relaxed_in": "PBE+D3", "starting_structure": "a measured one from the Crystallography Open Database"}, "notes_on_the_results": {"notes": ["Elastic constants in GPa (atoms relaxed under strains of about 2%): C₁₁ = 163, C₁₂ = 151, C₄₄ = 3.6.", "A polycrystal, by Hill's mean: bulk modulus 155 GPa, shear modulus 4.5 GPa, Young's modulus 13.3 GPa, Poisson's ratio 0.49."]}, "run_times": {"this_calculation": ["Our DFT code, PBE+D3 relaxation in a fixed cell for the elastic constants, 2 runs (6 atoms, 13×13×13 k-mesh, 3 steps): 35 to 36 s each on 16 vCPUs (AMD EPYC)."]}}